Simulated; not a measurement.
{"formula": "YCuS2", "space_group": "Pnma", "property": "point defect", "of": {"defect": "interstitial S"}, "method": {"name": "HSE06 supercell at one k-point, with the atoms held where r²SCAN left them after a search in PBEsol, and corrected for its size", "program": "VASP 6.6.1, with our DFT code for the band gap and the permittivities, and pydefect 0.10.1 for the correction", "known_error": "This sort of defect wasn't checked systematically, but donors' levels deeper than 0.1 eV were 0.3 eV from measured ones on average, and anion vacancies' 0.5 eV."}, "notes": ["Charges from 0 to −2 were calculated, in a supercell of 64 atoms whose images lie 10.1 Å apart. There, at one mean-value k-point, away from Γ, VASP relaxed nine defect structures with PBEsol, and then, with r²SCAN, the best at each charge that the defect held. A relaxation stops, often at its first step in the second functional, once it is predicted to gain under 4 meV more in the first or 8 meV in the second, and that gain is counted. One that runs out of steps may have up to 50 meV left. The size correction (after Kumagai and Oba) uses a static permittivity of 13.3 to 16.0 by axis.", "Only its likeliest places were calculated, so a lower one may have been missed. Only the nearest neighbours are listed, so longer bonds may be left out.", "The remaining notes are on the crystal's structure and ground state.", "r²SCAN puts Cu's and Ag's filled d levels too high, so such a compound's gap is typically 0.6 to 1.1 eV too narrow, and can close."], "caution": "Some of these results are doubtful; see the notes after them.", "structure": {"cell": {"a": 13.454, "b": 3.946, "c": 6.245}, "sites": [["Y", "4c", 0.1345, 0.25, 0.0023], ["Cu", "4c", 0.4565, 0.25, 0.1218], ["S", "4c", 0.2979, 0.25, 0.2562], ["S", "4c", 0.4612, 0.25, 0.7461]], "relaxed_in": "r²SCAN", "starting_structure": "a measured one from the Crystallography Open Database"}, "values": {"host_band_gap_eV": 2.67, "stable_charges": null, "transition_levels": [{"charges": "0/-2", "above_valence_band_eV": null, "below_conduction_band_eV": null}]}, "ground_state": {"method": "r²SCAN", "program": "our DFT code", "energy_above_hull_meV_per_atom": 0, "magnetic_order": "none"}, "notes_on_the_results": {"notes": ["VASP then ran HSE06 on two of the defect's structures and on the perfect cell, with the atoms held. Those are the states that were stable in r²SCAN or might become so, and the hybrid hasn't tested any other charge. The valence-band top is the perfect cell's highest level, moved by r²SCAN's step from its k-point to the true top, and the gap of 2.7 eV is HSE06's by our DFT code.", "As the Fermi level rises through the gap, the defect's charge seems to go from 0 to −2. (0/−2) isn't settled: at a charge of −1, the search for a trapped hole found only one that has at most a quarter of its orbital on any one atom, and whose depth this method can't give. Such a carrier can still be a small polaron that one atom shares with its neighbours. By r²SCAN or r²SCAN+rVV10, with the self-interaction taken out, most that we examined had over two thirds of their orbital on seven atoms. Whatever that state's energy, the charges 0 and −2 cross 1.70 eV above the valence-band top and 0.97 eV below the conduction-band bottom. The charge of 0 may not be stable at all, since the state at a charge of −1 may lie lower. No positive state was found to be stable in the gap.", "Counting from the valence-band top, the study from r²SCAN's energies, in the same gap, has (0/−2) unsettled at 1.76 eV.", "At a charge of −2, it has 4 Y at 2.71 to 2.79 Å, 3 S at 2.87 to 2.94 Å and 2 Cu at 3.09 Å, and one S atom has moved 0.9 Å away from it. At a charge of 0, it has 1 S at 2.09 Å, and one S atom has moved 0.9 Å away from it.", "No run was made at a positive charge, since the search stops where PBEsol shows no level of the defect's own for more holes, so such a state isn't ruled out.", "HSE06 often makes so wide a gap too narrow, by a few tenths of an eV or, in the widest, by over 2 eV, so levels may lie further from one edge or both than is given, and one just inside the true gap may be missed.", "Another form of this crystal is 1 meV per atom lower, so this one may be unstable to a distortion that this supercell can't hold."]}, "run_times": {"this_property": ["Our DFT code, r²SCAN single point (16 atoms, 30 k-points): 10 s on 4 vCPUs (AMD EPYC).", "Our DFT code, HSE06 single point with band energies (16 atoms, 30 k-points, bands at 4 k-points): 1.8 min on 16 vCPUs (AMD EPYC).", "Our DFT code, r²SCAN single point with band energies (16 atoms, 64 k-points, bands at 4 k-points): 16 s on 4 vCPUs (AMD EPYC).", "Our DFT code, r²SCAN DFPT Γ-point phonons, permittivity and Born charges with their ground state (16 atoms, 48 k-points, further k-points of its own for the field's response): 88 s on 16 vCPUs (AMD EPYC).", "pydefect, finite-size charge corrections, 14 runs: 2 to 6 s each on 4 vCPUs, summing to 42 s.", "Its runs, timed or not, include those on the perfect crystal, and the semilocal search for the defect's structures."]}}